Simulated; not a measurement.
{"formula": "YAuS2", "space_group": "R-3m", "property": "point defect", "of": {"defect": "Ba on Au's site"}, "method": {"name": "r²SCAN+rVV10 supercell at one k-point, searched from several starting structures in PBEsol, corrected for its size, and set against HSE06's band edges", "program": "VASP 6.6.1, with our DFT code for the band edges and the permittivity, and pydefect 0.10.1 for the correction"}, "notes": ["Charges from +1 to −1 were calculated, in a supercell of 48 atoms whose images lie 11.2 Å apart. There, at one mean-value k-point, away from Γ, VASP relaxed eight defect structures with PBEsol, and then, with r²SCAN+rVV10, the best at each charge that the defect held. A relaxation stops, often at its first step in the second functional, once it is predicted to gain under 4 meV more in the first or 8 meV in the second, and that gain is counted. One that runs out of steps may have up to 50 meV left. The size correction (after Kumagai and Oba) uses a static permittivity of 9.0 to 10.0 by axis.", "This Ba has its usual valence at a charge of +1, so at −1 the last electrons may be trapped on the host's atoms beside it. Only the nearest neighbours are listed, so longer bonds may be left out.", "The remaining notes are on the crystal's structure and ground state.", "The gap in r²SCAN+rVV10 is typically 20 to 30% too narrow, by our tests.", "With spin–orbit coupling a gap in r²SCAN+rVV10 is usually too narrow, so it needn't be nearer the real one than the gap without."], "caution": "Some of these results are doubtful; see the notes after them.", "structure": {"cell": {"a": 4.06, "c": 22.081}, "sites": [["Y", "3a", 0, 0, 0], ["Au", "3b", 0, 0, 0.5], ["S", "6c", 0, 0, 0.3968]], "relaxed_in": "r²SCAN+rVV10", "starting_structure": "a calculated one from the Alexandria database"}, "values": {"stable_charges": null, "transition_levels": null, "formation_energy_with_fermi_level_at_valence_band_top_eV": null, "formation_energy_with_fermi_level_in_mid_gap_eV": null}, "ground_state": {"method": "r²SCAN+rVV10", "program": "our DFT code", "energy_above_hull_meV_per_atom": 78, "magnetic_order": "none"}, "notes_on_the_results": {"notes": ["The band edges are HSE06's, by our DFT code, 2.8 eV apart. Aligned by the mean electrostatic potential, HSE06's valence-band top lies 0.41 eV below r²SCAN+rVV10's, and its conduction-band bottom 0.28 eV above r²SCAN+rVV10's, whose gap is 2.06 eV with the supercell's settings. These values leave out spin–orbit coupling, which narrows the ground state's gap by 0.18 eV. Unless it is said below, a deep level stays put while those edges move, so its depth changes by that edge's shift.", "The defect's levels aren't settled, since at a charge of 0 and −1 the whole cell rearranged. Started from the same rearrangement, the perfect supercell gains nothing that matters in PBEsol, so the rearrangement is the defect's own, and reaches too far for this cell.", "The study goes on without counting those runs of the defect, so none of the numbers below is settled. That leaves no calculated state at a charge of 0, though one there may be stable. It may lie far lower, so any formation energy below may be far too high, and any charge beyond those that were calculated is a guess. As the Fermi level rises through the gap, the defect's charge goes from +1 to −1. (+1/−1) isn't settled: at a charge of 0, a state that holds its electron may be missing. Whatever that state's energy, the charges +1 and −1 cross 2.29 eV above the valence-band top and 0.46 eV below the conduction-band bottom, so the donor level is at least that deep. The charge of −1 may not be stable at all, since the state at a charge of 0 may lie lower.", "At a charge of +1, it has 6 S at 3.01 to 3.55 Å and 2 Au at 3.27 to 3.31 Å, where Au had 2 S at 2.28 Å, and lies 1.9 Å off the site, and one Au atom has moved 0.8 Å away from the defect's site. At a charge of −1, it has 4 S at 2.96 to 3.43 Å and 3 Au at 3.22 to 3.29 Å, where Au had 2 S at 2.28 Å, and lies 1.6 Å off the site, and one Au atom has moved 1.3 Å towards the defect's site.", "Formation energy, not settled: 1.04 eV with the Fermi level in mid-gap (−0.33 eV at the valence-band top and 1.50 eV at the conduction-band bottom), under the conditions of growth that favour the defect most, with chemical potentials, counted from the elements at 0 K, of −5.26 eV for Ba and 0.00 eV for Au, in equilibrium with solid AuS from our own calculations, solid Y₂S₃ from the Materials Project and solid BaY₂S₄ from the Materials Project. Where the energy is below zero, the defect would form until it had moved the Fermi level. These energies put the crystal 78 meV per atom above its competing phases of other formulas, so it is taken as level with them, which narrows the chemical potentials' range or fixes them.", "At a charge of 0 and −1 at least one starting structure didn't settle, or rearranged the whole cell, and is left out. Not every starting structure settled in the search for a distortion that traps an electron at a charge of +1, so a lower state at a charge of 0 may have been missed.", "These further numbers aren't settled. States at a charge of 0 and −1 aren't counted, since the whole cell rearranged. If they are counted, then by r²SCAN+rVV10's own states, at +1, 0 and −1, (+1/−1) lies 0.86 eV below the conduction-band bottom, the metastable (+1/0) lies 0.80 eV below the conduction-band bottom and the uncounted state at a charge of 0 misses being stable by 0.06 eV.", "The remaining notes are on the crystal's structure and ground state.", "Another structure of this formula, one built by analogy with a form of YCuS₂, in space group Pnma, lies 37 meV per atom below the crystal."], "on_the_method": {"known_error": "Twenty donors' levels were 0.15 eV from measured ones on average, but the seven deeper than 0.1 eV were 0.4 off and the worst 1.4; formation energies were 0.5 eV off for Schottky and Frenkel pairs, nearly all in halides, and a like calculation of neutral oxygen vacancies was 0.8 eV off."}}, "run_times": {"this_property": ["Our DFT code, r²SCAN single point, 2 runs (4 atoms): 4 s (100 k-points) and 7 s (400 k-points) on 4 vCPUs (AMD EPYC).", "Our DFT code, r²SCAN single point with band energies, 4 runs (4 atoms): from 5 s (100 k-points, bands at 18 k-points) to 7 s (196 k-points, bands at 4 k-points) on 4 vCPUs, summing to 24 s.", "Our DFT code, HSE06 single point with band energies (4 atoms, 100 k-points, bands at 4 k-points): 24 s on 16 vCPUs (Intel Xeon).", "Our DFT code, r²SCAN DFPT Γ-point phonons, permittivity and Born charges with their ground state (4 atoms, 196 k-points, further k-points of its own for the field's response): 47 s on 4 vCPUs (Intel Xeon).", "pydefect, finite-size charge corrections, 9 runs: 1 to 3 s each on 4 vCPUs (AMD EPYC), summing to 19 s.", "Its runs, timed or not, include those on the perfect crystal, and any on an element, but not those behind its hull of competing phases."]}}